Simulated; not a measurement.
{"formula": "C12H12CdN10O2", "space_group": "P2_1/c", "property": "refractive index and optical absorption", "method": {"name": "r²SCAN+rVV10 by independent particles, moved to HSE06's gap, without excitons, local fields, phonons or spin–orbit coupling", "program": "dft", "known_error": "In our tests on 54 crystals with direct gaps over 1.2 eV, it missed the refractive index measured below the gap by 3% on average, while Abbe numbers were about a quarter too high, and absorption near the edge was often only half the measured."}, "notes": ["Local fields would lower the index and the absorption most for light polarised perpendicular to its layers. In our tests on four layered semiconductors, that index less the one within the layers was 0.2 to 0.6 too high, so a large birefringence may be half the real one, and a small one many times too small or of the wrong sign.", "Coordinates of k are in the reciprocal axes of the conventional cell.", "The remaining notes are on the crystal's structure and ground state.", "The gap in r²SCAN+rVV10 is typically 20 to 30% too narrow, by our tests."], "structure": {"cell": {"a": 8.378, "b": 7.865, "c": 12.988, "beta": 124.41}, "sites": [["Cd", "2a", 0, 0, 0], ["C", "4e", 0.2191, 0.0469, 0.3236], ["C", "4e", 0.3367, 0.7173, 0.1434], ["C", "4e", 0.3608, 0.6593, 0.4927], ["C", "4e", 0.3977, 0.1388, 0.3685], ["C", "4e", 0.4745, 0.2514, 0.9704], ["C", "4e", 0.4986, 0.1211, 0.3128], ["O", "4e", 0.1625, 0.2413, 0.5619], ["N", "4e", 0.0161, 0.0658, 0.6819], ["N", "4e", 0.0396, 0.099, 0.7884], ["N", "4e", 0.1063, 0.5294, 0.7119], ["N", "4e", 0.144, 0.0255, 0.3901], ["N", "4e", 0.2689, 0.6709, 0.5497], ["H", "4e", 0.1544, 0.1599, 0.5007], ["H", "4e", 0.1225, 0.177, 0.6089], ["H", "4e", 0.2563, 0.7071, 0.1856], ["H", "4e", 0.3003, 0.5701, 0.4158], ["H", "4e", 0.4044, 0.2346, 0.0187], ["H", "4e", 0.4488, 0.035, 0.2355]], "relaxed_in": "r²SCAN+rVV10", "starting_structure": "a measured one from the Crystallography Open Database"}, "values": {"refractive_index_at_long_wavelengths": 1.83, "electronic_permittivity": 3.35, "refractive_index_at_589_nm": 1.88, "refractive_index_at_589_nm_by_polarisation": {"along b": 1.77, "nearly perpendicular to the ab plane": 1.85, "at 8° from a": 2.02}, "birefringence_at_long_wavelengths": 0.225, "birefringence_at_589_nm": 0.251, "abbe_number": 21, "onset_of_direct_absorption_at_1_per_μm_eV": 4.42, "onset_above_band_gap_eV": 0.06, "onset_of_direct_absorption_at_10_per_μm_eV": 4.58, "direct_absorption_at_589_nm_per_μm": 0, "efficiency_of_an_ideal_solar_cell_0.5_μm_thick_by_direct_absorption_percent": 0.0}, "ground_state": {"method": "r²SCAN+rVV10", "program": "dft", "energy_above_hull_meV_per_atom": 224, "magnetic_order": "none"}, "notes_on_the_results": {"notes": ["Every transition is moved up by 0.79 eV, which makes the least direct gap 4.37 eV, as in HSE06. That is also its band gap.", "The transition across r²SCAN+rVV10's least direct gap, at the zone-boundary point k = (0.5, 0, 0), is forbidden or nearly so: its Kane energy 2|p|²/m is under 0.01 eV. The first transition at that point whose mean Kane energy is 1 eV or more lies 0.29 eV higher.", "Some polarisation reaches 1 per μm at 4.40 eV, and at 4.55 eV all of them do, a spread of 0.15 eV. The first polarisation lies nearly perpendicular to the bc plane and the last along c, 82° apart.", "Up to 11 eV, the mean ε₂, smoothed by 0.1 eV, has peaks of 5.6 at 4.9 eV, 3.7 at 6.2 eV, 2.9 at 7.8 eV and 1.8 at 8.8 eV.", "The onsets share the error of HSE06's gap. In our tests on crystals other than halides to which it gave 4 to 6 eV, HSE06 missed 14 measured band gaps by 0.4 eV on average, nearly always too narrow, and 28 edges of absorption by as much, either way."]}, "run_times": {"this_property": ["HSE06 single point with band energies (74 atoms, 8 k-points, bands at 4 k-points): 46 s on 16 vCPUs (AMD EPYC).", "r²SCAN+rVV10 single point with independent-particle optics (74 atoms, 30 k-points, 316 bands, k·p interpolation between the k-points): 65 s on 16 vCPUs (AMD EPYC).", "r²SCAN+rVV10 single point with independent-particle optics (74 atoms, 30 k-points, 1 k-point for the optics, 110 empty bands): 41 s on 16 vCPUs (AMD EPYC).", "Together these used 41 vCPU-minutes."]}}